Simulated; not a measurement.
{"film": "amorphous In–Ga–Zn oxide (In:Ga:Zn = 3:1:1)", "defect": "an oxygen vacancy", "method": "Plane-wave PAW DFT in VASP 6.6.1, with the potentials In_d, Ga_d_GW, Zn, O and H, at 450 eV, in a periodic amorphous cell of about 72 metal atoms, made self-consistent at the one k-point (¼, ¼, ¼). Each run begins with a rough one in PBEsol, which in a charged cell gives a BRMIX warning, as it starts from neutral atoms. Every run is a single point at a structure that r²SCAN relaxed in our DFT code, in a cell that a learned potential had quenched. A defect's structure is a minimum from a search about one site. It needn't be the lowest there, nor its charge the stable one. The cell has one defect for about 100 O, and a uniform background cancels any charge. Its O are matched to the perfect film's by the least movement, which also names any vacant site, and a distance from the defect is from the nearest of that site and its H. The O K edge is the absorption of X-rays by one O's 1s electron, in the dipole approximation, as the mean of three polarisations. The cell is made self-consistent, without spin, with a whole 1s electron or half of one taken from that O and from the cell, in the meta-GGA r²SCAN or LAK. With that density held, the empty levels are found at four special k-points. A line's energy is its level, plus the cost in total energy of the whole hole in the same functional, plus one constant for each method, which puts crystalline ZnO's highest peak at 537.6 eV, the median of seven published spectra, which span 1.1 eV. Lines are Gaussians, 1 eV wide at half height, and there are no vibrations or excitations of a second electron. Everything is for 528 to 548 eV. The edge is where the cross-section first reaches 0.25 Mb, the mean energy is weighted by it, and a peak is a maximum that stands out by 3% of the highest. An initial-state shift is the depth of r²SCAN's 1s level with no hole, less the mean in the perfect cell. For that, the levels of the half of the atoms that lie furthest from the defect are aligned with the perfect cell's. The O is the hydroxyl's, or at a vacancy the one within 4 Å whose level the vacancy changes most, up or down. It's compared with the O at the same site of the perfect film. A film's spectrum would be the mean over all its O. In, Ga and Zn count as bonded to O within 2.65, 2.35 and 2.5 Å, and to H within 2.45, 2.2 and 2.25, and H to O within 1.3.", "film's_making": "The film is modelled by 8 cubic, periodic and stoichiometric cells of 168 atoms, with no surface and no hydrogen of their own. A learned potential cooled each from a melt, at 10 K/ps from 1,900 to 700 K, at no pressure. r²SCAN relaxed the cells to zero pressure, though a cube keeps a shear stress of about 1 GPa, and aged them: it put a vacancy (neutral, and +2) or a proton at each O, or a hydride beside each metal atom, relaxed, undid that and relaxed again, and kept any form that was over 0.04 eV lower with no O–O or metal–metal bond. A wider search can still find lower ones. A sputtered or ALD film isn't made so, and its structure may differ.", "known_errors": "At three sites in r²SCAN with a whole hole, a 3×3×3 mesh in place of the four k-points changed the cross-section by 1% on average, and moved the edge and peaks by at most 0.1 eV, though a faint peak can come or go. No larger cell was tried, and no second code has repeated a spectrum.", "lab_check": "Six measured peaks of crystalline β-Ga₂O₃, In₂O₃ and Mg(OH)₂ were compared with our nearest ones. On the scale that we had fixed beforehand, from the highest peaks of ZnO and MgO, r²SCAN's with a whole hole were 1.0 eV off on average, or 30% of the peaks' spacing, which misses our bar of 15%. That matched different peaks of MgO, so after seeing the spectra we set the scale here on ZnO alone. On it the miss is 0.5 eV (15%) with a whole hole in either functional, which is no fresh test. Half a hole does as well on the oxides, but gives no separate first peak in the hydroxide. The heights weren't checked, and we found no measured spectrum of a film like these or of a defect.", "series": "O K edges: oxygen vacancies in amorphous In–Ga–Zn oxide (In:Ga:Zn = 3:1:1)", "cell": {"name": "cell 6, site 152", "atoms_with_no_defect": "In42 Ga14 Zn14 O98", "side_Å": 13.04, "film's_density_g/cm³": 6.27}, "charge": "0", "metals_about_the_vacant_site_in_the_perfect_film": "In2Zn2", "atoms_within_4_Å_of_the_defect_or_described_below,_by_their_numbers_in_this_cell,_xyz_in_Å": "the vacant site: 0.00 0.00 0.00; Zn 68: 0.18 -1.45 0.67; Zn 65: -0.71 1.02 1.29; In 25: 1.24 1.18 -0.67; O 92: -1.61 -1.76 -0.10; O 150: -0.20 0.75 -2.38; In 34: -1.47 -0.82 -1.91; O 139: 0.86 2.34 1.37; O 91: -2.07 2.24 0.66; O 133: 1.10 -2.98 -0.39; O 89: -1.54 0.39 2.94; O 164: 3.28 0.73 -0.24; O 136: -0.06 -2.35 2.42; O 117: 2.00 -1.28 -2.50; O 124: 0.61 3.29 -1.28; Zn 67: -1.00 2.72 -2.23; O 80: 1.53 0.02 3.42; O 126: -3.41 0.01 -1.68; Zn 56: -3.47 1.60 -0.44; Zn 57: -3.42 -1.87 0.51; O 128: 2.34 1.76 -2.69", "about_this_form": ["In r²SCAN this form's highest filled level lies 0.3 to 0.7 eV under the conduction edge. "], "O": "atom 92", "is": "the most changed O within 4 Å", "neighbours_(and_how_many_O_each_metal_has)": "Zn at 1.91 Å (4 O), Zn at 1.97 Å (3 O), In at 2.04 Å (4 O)", "from_the_defect_Å": 2.39, "in_the_perfect_film": "Zn at 1.88 Å (4 O), Zn at 1.97 Å (4 O), In at 2.09 Å (5 O)", "moved_from_there_Å": 0.39, "initial-state_shift_in_r²SCAN_eV": -0.14, "of_which_the_change_from_the_perfect_film_eV": 0.52, "absorption_in_the_perfect_film": {"cross-section_in_Mb_at_every_0.5_eV_from_528_eV": {"r²SCAN, whole hole": "0.00 0.00 0.00 0.01 0.05 0.14 0.28 0.47 0.62 0.65 0.67 0.63 0.57 0.54 0.53 0.53 0.65 0.82 0.88 0.79 0.71 0.71 0.68 0.57 0.57 0.62 0.58 0.53 0.50 0.44 0.37 0.32 0.29 0.29 0.31 0.31 0.30 0.30 0.32 0.35 0.37", "r²SCAN, half a hole": "0.00 0.00 0.01 0.04 0.10 0.20 0.34 0.51 0.60 0.64 0.74 0.74 0.62 0.57 0.53 0.56 0.70 0.84 0.92 0.90 0.89 0.93 0.84 0.73 0.77 0.76 0.70 0.68 0.65 0.57 0.46 0.39 0.36 0.36 0.36 0.35 0.35 0.36 0.38 0.40 0.39", "LAK, whole hole": "0.00 0.00 0.00 0.02 0.06 0.16 0.31 0.50 0.62 0.64 0.64 0.59 0.54 0.52 0.53 0.56 0.68 0.82 0.85 0.74 0.68 0.69 0.65 0.55 0.56 0.61 0.56 0.52 0.48 0.41 0.35 0.31 0.29 0.28 0.30 0.31 0.30 0.30 0.32 0.34 0.36"}, "peaks_in_eV_(and_Mb)": {"r²SCAN, whole hole": "533.0 (0.67), 536.9 (0.89), 540.5 (0.62)", "r²SCAN, half a hole": "533.2 (0.76), 537.1 (0.92), 538.5 (0.93), 540.2 (0.78)", "LAK, whole hole": "532.8 (0.65), 536.8 (0.86), 540.5 (0.61)"}, "edge_eV": {"r²SCAN, whole hole": 530.89, "r²SCAN, half a hole": 530.72, "LAK, whole hole": 530.82}, "mean_energy_eV": {"r²SCAN, whole hole": 538.34, "r²SCAN, half a hole": 538.51, "LAK, whole hole": 538.28}}, "absorption_with_the_defect": {"cross-section_in_Mb_at_every_0.5_eV_from_528_eV": {"r²SCAN, whole hole": "0.00 0.00 0.00 0.01 0.05 0.21 0.45 0.54 0.56 0.54 0.52 0.57 0.63 0.63 0.62 0.67 0.75 0.84 0.90 0.77 0.58 0.51 0.49 0.48 0.48 0.50 0.49 0.42 0.38 0.38 0.38 0.37 0.35 0.36 0.38 0.39 0.38 0.37 0.40 0.44 0.45", "r²SCAN, half a hole": "0.00 0.00 0.01 0.04 0.12 0.29 0.52 0.67 0.65 0.54 0.49 0.61 0.73 0.69 0.68 0.74 0.84 1.00 1.02 0.88 0.75 0.66 0.61 0.61 0.63 0.65 0.58 0.50 0.48 0.49 0.46 0.43 0.41 0.41 0.43 0.42 0.41 0.42 0.46 0.48 0.49", "LAK, whole hole": "0.00 0.00 0.00 0.01 0.07 0.27 0.46 0.50 0.53 0.51 0.52 0.59 0.64 0.62 0.62 0.68 0.76 0.83 0.85 0.69 0.54 0.49 0.47 0.47 0.47 0.48 0.47 0.41 0.38 0.37 0.36 0.34 0.34 0.35 0.37 0.38 0.37 0.37 0.40 0.44 0.45"}, "peaks_in_eV_(and_Mb)": {"r²SCAN, whole hole": "532.1 (0.56), 536.9 (0.90)", "r²SCAN, half a hole": "531.7 (0.69), 534.1 (0.73), 536.8 (1.04), 540.4 (0.65)", "LAK, whole hole": "532.0 (0.53), 534.1 (0.64), 536.8 (0.86)"}, "edge_eV": {"r²SCAN, whole hole": 530.59, "r²SCAN, half a hole": 530.41, "LAK, whole hole": 530.46}, "mean_energy_eV": {"r²SCAN, whole hole": 538.43, "r²SCAN, half a hole": 538.43, "LAK, whole hole": 538.38}}, "change_from_the_perfect_film_eV": {"edge": {"r²SCAN, whole hole": -0.31, "r²SCAN, half a hole": -0.32, "LAK, whole hole": -0.36}, "mean energy": {"r²SCAN, whole hole": 0.09, "r²SCAN, half a hole": -0.08, "LAK, whole hole": 0.1}}, "run_times": ["r²SCAN ground state, with core levels and field gradients, in VASP, 2 runs (167 to 168 atoms): 592 to 889 s each on 16 vCPUs (AMD EPYC, Intel Xeon).", "r²SCAN single point with a core hole, and its absorption at that density, in VASP, 2 runs (167 to 168 atoms): 2,082 to 3,013 s each on 16 vCPUs (AMD EPYC).", "r²SCAN single point with half a core hole, and its absorption at that density, in VASP, 2 runs (167 to 168 atoms): 1,684 to 2,131 s each on 16 vCPUs (AMD EPYC, Intel Xeon).", "LAK single point with a core hole, and its absorption at that density, in VASP, 2 runs (167 to 168 atoms): 2,482 to 3,291 s each on 16 vCPUs (AMD EPYC, Intel Xeon).", "LAK ground state, with core levels and field gradients, in VASP, 2 runs (167 to 168 atoms): 1,070 to 1,101 s each on 16 vCPUs (AMD EPYC)."]}